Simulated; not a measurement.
{"formula": "Sr2UVS6", "space_group": "P-1", "property": "effective masses", "method": {"name": "r²SCAN without spin–orbit coupling or phonons, as the bare bands' conductivity masses, averaged over each edge's carriers at 300 K", "program": "The DFT code and BoltzTraP2 26.3.1", "known_error": "We have no test on magnets or on f bands, whose masses depend strongly on the functional."}, "notes": ["A carrier's mass is the harmonic mean over directions.", "The distance to the next band is the least at one k-point, among the states within 0.1 eV of the edge.", "A density-of-states mass is that of one band with both spins which would hold as many carriers.", "The moments are held in their order, which a real crystal may have lost at 300 K. Another order, even of nearly the same energy, can halve or double a heavy mass.", "In reality an actinide's 5f bands are much changed by spin–orbit coupling and by correlation, which are left out, so the figures for any edge that is made of them are only a rough guide.", "Coordinates of k are in the reciprocal axes of the conventional cell.", "The remaining notes are on the crystal's structure and ground state.", "A partly filled 5f shell has several states in r²SCAN, and a calculation can end in one that is up to 0.1 eV per atom above the lowest, with another gap and another ranking of the magnetic orders. An order of the 5f electrons can distort a crystal far more here than it really does: in our tests it strained a cubic one by 3.5%.", "The ground state's moments on uranium are the spins alone, without the orbital moments that spin–orbit coupling brings. The real moments on uranium, and their order, may be quite different, or they may vanish.", "r²SCAN puts the filled 5f levels of uranium too high and the empty ones too low, so the real gap may be much wider than r²SCAN's.", "r²SCAN can choose the wrong magnetic order, or give one to a crystal that really has none."], "caution": "Some of these results are doubtful; see the notes after them.", "structure": {"cell": {"a": 6.865, "b": 6.893, "c": 6.897, "alpha": 90.74, "beta": 119.57, "gamma": 118.66}, "sites": [["Sr", "2i", 0.4949, 0.7286, 0.257], ["U", "1a", 0, 0, 0], ["V", "1g", 0, 0.5, 0.5], ["S", "2i", 0.0119, 0.321, 0.8055], ["S", "2i", 0.0749, 0.8327, 0.7217], ["S", "2i", 0.4843, 0.7059, 0.6932]], "relaxed_in": "r²SCAN", "starting_structure": "a calculated one from the Alexandria database"}, "values": {"electron_mass_mₑ": 2.0, "electron_masses_by_direction_mₑ": {"at 10° from c": 1.1, "at 22° from [110]": 2.1, "at 15° from [1−10]": 8.4}, "electron_density_of_states_mass_mₑ": 2.7, "effective_density_of_conduction_states_at_300_K_per_cm3": 1.1e+20, "conduction_bottom_at": "near k = (0.33, −0.33, 0)", "distance_to_the_next_conduction_band_of_its_spin_eV": 0.57, "distance_to_the_conduction_bottom_of_the_other_spin_eV": 0.92, "hole_mass_mₑ": 1.6, "hole_masses_by_direction_mₑ": {"at 10° from the normal to the bc plane": 1.1, "at 16° from [01−1]": 1.4, "at 13° from [011]": 3.8}, "hole_density_of_states_mass_mₑ": 1.3, "effective_density_of_valence_states_at_300_K_per_cm3": 3.5e+19, "valence_top_at": "zone-boundary point k = (0.5, 0, 0)", "distance_to_the_next_valence_band_of_its_spin_eV": 0.22, "distance_to_the_valence_top_of_the_other_spin_eV": 0.61}, "ground_state": {"method": "r²SCAN", "program": "dft", "energy_above_hull_meV_per_atom": 43, "magnetic_order": "ferromagnetic"}, "notes_on_the_results": {"notes": ["HSE06 puts the conduction bottom at zone-boundary point k = (0.5, −0.5, 0), so the electrons' masses may differ from these.", "HSE06 puts the valence top at zone-boundary point k = (−0.5, 0.5, 0.5), so the holes' masses may differ from these.", "The gap of these bands, 0.17 eV, is well under HSE06's, 1.55, so their edges may be other states than the real ones, or have other shapes.", "The real crystal may be a metal, without these band edges.", "The remaining notes are on the crystal's structure and ground state.", "The crystal's relaxation began in space group R-3 with 10 atoms in the primitive cell, and didn't keep that symmetry."]}, "run_times": {"this_property": ["r²SCAN single point with band energies, 6 runs (10 atoms, 210 k-points, spin-polarised): from 26 s (bands at 112 k-points) to 1.7 min (bands at 320 k-points) on 16 vCPUs (Intel Xeon), summing to 5.1 min.", "BoltzTraP2, band interpolation and Boltzmann transport (10 atoms, 4 bands, 649 irreducible k-points): 9 s on 4 vCPUs (AMD EPYC).", "Together these used 82 vCPU-minutes."]}}